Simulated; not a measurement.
{"formula": "C10H12MnN2O8S2", "space_group": "P2_1/c", "property": "band gap and magnetic moments under pressure", "method": {"name": "r²SCAN+rVV10, from cells of slightly less and more volume with the shape and atoms relaxed, at 0 K", "program": "dft", "known_error": "In our tests of r²SCAN on nine mostly stiff crystals without moments, the gap's dE/d ln V was on average 1.0 eV from the measured one and its dE/dP 7 meV per GPa, though a soft crystal's error per GPa can be many times that, and those tests say nothing of a magnet's slopes."}, "notes": ["Its molecules, chains or layers are only weakly bound to one another, so the modulus, and any slope per GPa, is rough.", "The remaining notes are on the crystal's structure and ground state.", "Without a U, the gap in r²SCAN+rVV10 of a compound with moments on an open d shell can be several times too narrow.", "r²SCAN+rVV10 can choose the wrong magnetic order, or give one to a crystal that really has none."], "caution": "The crystal's structure or ground state is in some doubt; see the notes after the results.", "structure": {"cell": {"a": 7.616, "b": 12.979, "c": 6.978, "beta": 94.98}, "sites": [["N", "4e", 0.2023, 0.1174, 0.1149], ["H", "4e", 0.0265, 0.2371, 0.0609], ["H", "4e", 0.1158, 0.6627, 0.7231], ["H", "4e", 0.1438, 0.5696, 0.8628], ["H", "4e", 0.2467, 0.1245, 0.6334], ["H", "4e", 0.397, 0.0088, 0.179], ["H", "4e", 0.4403, 0.675, 0.7656], ["Mn", "2a", 0, 0, 0], ["C", "4e", 0.1624, 0.2181, 0.1047], ["C", "4e", 0.2858, 0.2046, 0.6454], ["C", "4e", 0.3685, 0.0906, 0.1703], ["C", "4e", 0.4583, 0.2323, 0.7012], ["C", "4e", 0.5008, 0.6635, 0.2848], ["O", "4e", 0.0698, 0.5944, 0.7501], ["O", "4e", 0.1888, 0.7157, 0.1442], ["O", "4e", 0.2173, 0.5786, 0.3849], ["O", "4e", 0.297, 0.5465, 0.0601], ["S", "4e", 0.2832, 0.6232, 0.2112]], "relaxed_in": "r²SCAN+rVV10", "starting_structure": "a measured one from the Crystallography Open Database"}, "values": {"gap_slope_with_pressure_meV_per_GPa": -72.3, "gap_slope_with_log_volume_eV": 1.46, "least_direct_gap_slope_with_log_volume_eV": 2.28, "log_moment_slope_with_log_volume": -0.01, "hydrostatic_bulk_modulus_GPa": 20.1}, "ground_state": {"method": "r²SCAN+rVV10", "program": "dft", "energy_above_hull_meV_per_atom": 204, "band_gap_eV": 2.09, "magnetic_order": "ferromagnetic", "kind_of_order_is_decided_in_this_method": false}, "notes_on_the_results": {"notes": ["With 2% less and more volume (steps of 0.02 in ln V), and the shape and atoms relaxed, in the same magnetic order, the pressure changes by +0.44 and −0.37 GPa, which is a bulk modulus of 20.1 GPa. Each 1% of volume changes a by 0.04%, b by 0.36% and c by 0.66%, and the angles too.", "The r²SCAN+rVV10 gap changes by −27 meV when squeezed and by +31 meV when stretched, so dE/d ln V is 1.46 eV and dE/dP is −72.3 meV per GPa.", "The least direct gap changes by −46 meV when squeezed and by +45 meV when stretched, so its dE/d ln V is 2.28 eV and its dE/dP is −113.1 meV per GPa.", "The integral of the spin density's size, which is 0.14 μB per atom, changes by +0.01% when squeezed and by −0.02% when stretched, so d ln m/d ln V is −0.01. The net moment doesn't change.", "The remaining notes are on the crystal's structure and ground state.", "Its volume ends 6% smaller than in the measured structure from which it began. The calculation leaves out thermal and zero-point expansion.", "The magnetic order is undecided, since the lowest states are too close to rank with confidence."]}, "run_times": {"this_property": ["r²SCAN+rVV10 relaxation in a fixed cell, 7 runs (70 atoms, 60 k-points, spin-polarised): from 56 s (2 steps) to 3.1 min (5 steps) on 16 vCPUs (AMD EPYC), summing to 16 min.", "r²SCAN+rVV10 single point with band energies, 3 runs (70 atoms, 60 k-points, bands at 42 k-points, spin-polarised): 55 to 67 s each on 16 vCPUs (AMD EPYC), summing to 3.0 min.", "Together these used 5.0 vCPU-hours."]}}